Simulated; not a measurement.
{"formula": "SrF3", "space_group": "P2_1/m", "property": "band gap", "method": {"name": "HSE06, without phonons or spin–orbit coupling", "program": "dft", "known_error": "We have no test on such magnets, and in our tests on 44 magnetic insulators of 3d metals HSE06 missed the measured gap by 0.7 eV on average."}, "notes": ["Whether the gap is direct is judged in the zone of the magnetic cell, which is twice as large as the crystal's primitive cell and folds its bands.", "The remaining notes are on the crystal's structure and ground state.", "r²SCAN can choose the wrong magnetic order, or give one to a crystal that really has none."], "caution": "The crystal's structure or ground state is in some doubt; see the notes after the results.", "values": {"band_gap_eV": 3.96, "gap_type": "indirect, but nearly direct", "least_direct_gap_eV": 3.97, "sizes_of_the_largest_moments_within_atomic_spheres_μB": {"F": 0.49}}, "structure": {"cell": {"a": 4.307, "b": 4.158, "c": 6.255, "beta": 94.63}, "sites": [["Sr", "2e", 0.2259, 0.25, 0.2834], ["F", "2e", 0.0874, 0.25, 0.8717], ["F", "2e", 0.5362, 0.25, 0.8744], ["F", "2e", 0.747, 0.25, 0.4673]], "relaxed_in": "r²SCAN", "starting_structure": "a calculated one from the Materials Project"}, "ground_state": {"method": "r²SCAN", "program": "dft", "energy_above_hull_meV_per_atom": 48, "band_gap_eV": 2.02, "magnetic_order": "antiferromagnetic"}, "notes_on_the_results": {"notes": ["The remaining notes are on the crystal's structure and ground state.", "Learned potentials relaxed some other structures of this formula and put them higher, and DFT didn't calculate them, so one may still be lower."]}, "run_times": {"this_property": ["HSE06 single point with band energies (16 atoms, 36 k-points, bands at 5 k-points, spin-polarised): 22 s on 16 vCPUs (AMD EPYC)."]}}